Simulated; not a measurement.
{"series": "on amorphous SiO₂ with 4.1 OH per nm²: first ZrL₄ binds at O–H and loses L as HL; then the grafted group loses L as HL to another O–H; and in this step the grafted group loses L as HL to another O–H", "what_changes": "the ligand L", "about": "These values are gathered from the members' own records, and the series may have further members that aren't given here. A pair of members is compared in the methods that have both. The methods disagree on it if two put it in opposite orders, each by more than any stated margin, and it's otherwise too close to tell if one is within that margin. Signs are counted likewise. A percentage is null where the mean size is within the margin. Agreement between methods doesn't show that they're right.", "quantities": [{"quantity": "the largest rise on the whole way from the reactants to the products, any desorption included, in eV", "methods_and_checks": ["Plane-wave PAW DFT on slabs in the DFT code, with no zero-point terms. A learned potential proposed the structures, r²SCAN+rVV10 converged them, and any other method is a single point on those. This sort of step missed our check against measurements. Against 4 measured apparent activation energies, of silanes with silica's OH and of water with Al–CH₃, with zero-point terms added, r²SCAN+rVV10 was off by 0.27 eV on average (31% of their mean size), and too low in 2. On the same structures the error was 0.26 eV (30%) in HSE06-D3(BJ), 0.28 eV (33%) in rev-vdW-DF2, 0.48 eV (56%) in RPBE. Of 5 differences over 0.3 eV between those cases, r²SCAN+rVV10 had the right sign in 3, and was off by 0.45 eV (55%) on average. One reference was measured in supercritical CO₂, and one is our slope through two measured rates. No barrier of a metal precursor, or on a nitride, was checked. As a rough test of energies, one molecule's ligand exchanges in r²SCAN+rVV10 released this share of a whole cycle's measured heat, which includes the film's condensation: 72% for Al₂O₃. RPBE has no dispersion term, so can put a state that dispersion binds, as it does a large adsorbed molecule, far too high. The methods' agreement is therefore also counted without it. A value “on a cluster” is a hybrid's on the slab, corrected to the named method on a cluster that is cut from it, and so isn't independent of that hybrid's."], "members": [{"member": "Cl", "note": "Its first exchange was kept to paired silanols, and so may be at another site than that exchange's own record has. It lies at whichever site of one amorphous patch its own search chose, so a difference from another member can be that of their sites.", "r²SCAN+rVV10": 1.32, "CCSD(T) on a cluster": 1.22, "HSE06-D3(BJ)": 1.29, "rev-vdW-DF2": 1.17, "RPBE": 0.87, "ωB97M-V": 1.26}, {"member": "NMe₂", "note": "No saddle was found. Its own record lists a doubt. Its step draws two distant sites together, and its energies may be far lower at a closer pair. Its first exchange was kept to paired silanols, and so may be at another site than that exchange's own record has. It lies at whichever site of one amorphous patch its own search chose, so a difference from another member can be that of their sites.", "r²SCAN+rVV10": 1.05, "CCSD(T) on a cluster": 1.12, "HSE06-D3(BJ)": 0.99, "rev-vdW-DF2": 0.96, "RPBE": 0.28, "ωB97M-V": 1.06}], "agreement": {"margin": 0.03, "all methods but CCSD(T) on a cluster and RPBE": {"on_each_member's_sign": {"agree": 2, "disagree": 0}, "on_each_pair's_order": {"agree": 1, "disagree": 0}}, "all methods": {"on_each_member's_sign": {"agree": 2, "disagree": 0}, "on_each_pair's_order": {"agree": 1, "disagree": 0}}, "HSE06-D3(BJ) against r²SCAN+rVV10": {"on_each_member's_sign": {"agree": 2, "disagree": 0}, "on_each_pair's_order": {"agree": 1, "disagree": 0}, "mean_difference": -0.045, "mean_absolute_difference_as_percent_of_the_mean_size": 3.8, "mean_absolute_difference_in_changes_between_members_as_percent_of_their_mean_size": 11.1}, "rev-vdW-DF2 against r²SCAN+rVV10": {"on_each_member's_sign": {"agree": 2, "disagree": 0}, "on_each_pair's_order": {"agree": 1, "disagree": 0}, "mean_difference": -0.12, "mean_absolute_difference_as_percent_of_the_mean_size": 10.1, "mean_absolute_difference_in_changes_between_members_as_percent_of_their_mean_size": 22.2}, "ωB97M-V against r²SCAN+rVV10": {"on_each_member's_sign": {"agree": 2, "disagree": 0}, "on_each_pair's_order": {"agree": 1, "disagree": 0}, "mean_difference": -0.025, "mean_absolute_difference_as_percent_of_the_mean_size": 3.0, "mean_absolute_difference_in_changes_between_members_as_percent_of_their_mean_size": 25.9}, "CCSD(T) on a cluster against r²SCAN+rVV10": {"on_each_member's_sign": {"agree": 2, "disagree": 0}, "on_each_pair's_order": {"agree": 1, "disagree": 0}, "mean_difference": -0.015, "mean_absolute_difference_as_percent_of_the_mean_size": 7.2, "mean_absolute_difference_in_changes_between_members_as_percent_of_their_mean_size": 63.0}, "RPBE against r²SCAN+rVV10": {"on_each_member's_sign": {"agree": 2, "disagree": 0}, "on_each_pair's_order": {"agree": 1, "disagree": 0}, "mean_difference": -0.61, "mean_absolute_difference_as_percent_of_the_mean_size": 51.5, "mean_absolute_difference_in_changes_between_members_as_percent_of_their_mean_size": 118.5}}}, {"quantity": "the reaction energy, in eV", "methods_and_checks": ["Plane-wave PAW DFT on slabs in the DFT code, with no zero-point terms. A learned potential proposed the structures, r²SCAN+rVV10 converged them, and any other method is a single point on those. This sort of step missed our check against measurements. Against 4 measured apparent activation energies, of silanes with silica's OH and of water with Al–CH₃, with zero-point terms added, r²SCAN+rVV10 was off by 0.27 eV on average (31% of their mean size), and too low in 2. On the same structures the error was 0.26 eV (30%) in HSE06-D3(BJ), 0.28 eV (33%) in rev-vdW-DF2, 0.48 eV (56%) in RPBE. Of 5 differences over 0.3 eV between those cases, r²SCAN+rVV10 had the right sign in 3, and was off by 0.45 eV (55%) on average. One reference was measured in supercritical CO₂, and one is our slope through two measured rates. No barrier of a metal precursor, or on a nitride, was checked. As a rough test of energies, one molecule's ligand exchanges in r²SCAN+rVV10 released this share of a whole cycle's measured heat, which includes the film's condensation: 72% for Al₂O₃. RPBE has no dispersion term, so can put a state that dispersion binds, as it does a large adsorbed molecule, far too high. The methods' agreement is therefore also counted without it. A value “on a cluster” is a hybrid's on the slab, corrected to the named method on a cluster that is cut from it, and so isn't independent of that hybrid's."], "members": [{"member": "Cl", "note": "Its first exchange was kept to paired silanols, and so may be at another site than that exchange's own record has. It lies at whichever site of one amorphous patch its own search chose, so a difference from another member can be that of their sites.", "r²SCAN+rVV10": 1.32, "CCSD(T) on a cluster": 1.22, "HSE06-D3(BJ)": 1.29, "rev-vdW-DF2": 1.17, "RPBE": 0.87, "ωB97M-V": 1.26}, {"member": "NMe₂", "note": "Its own record lists a doubt. Its step draws two distant sites together, and its energies may be far lower at a closer pair. Its first exchange was kept to paired silanols, and so may be at another site than that exchange's own record has. It lies at whichever site of one amorphous patch its own search chose, so a difference from another member can be that of their sites.", "r²SCAN+rVV10": 0.04, "HSE06-D3(BJ)": 0.2, "rev-vdW-DF2": 0.1, "RPBE": -0.36, "ωB97M-V": -0.01}], "agreement": {"margin": 0.03, "all methods but CCSD(T) on a cluster and RPBE": {"on_each_member's_sign": {"agree": 1, "disagree": 0, "too_close_to_tell": 1}, "on_each_pair's_order": {"agree": 1, "disagree": 0}}, "all methods": {"on_each_member's_sign": {"agree": 1, "disagree": 1}, "on_each_pair's_order": {"agree": 1, "disagree": 0}}, "HSE06-D3(BJ) against r²SCAN+rVV10": {"on_each_member's_sign": {"agree": 2, "disagree": 0}, "on_each_pair's_order": {"agree": 1, "disagree": 0}, "mean_difference": 0.065, "mean_absolute_difference_as_percent_of_the_mean_size": 14.0, "mean_absolute_difference_in_changes_between_members_as_percent_of_their_mean_size": 14.8}, "rev-vdW-DF2 against r²SCAN+rVV10": {"on_each_member's_sign": {"agree": 2, "disagree": 0}, "on_each_pair's_order": {"agree": 1, "disagree": 0}, "mean_difference": -0.045, "mean_absolute_difference_as_percent_of_the_mean_size": 15.4, "mean_absolute_difference_in_changes_between_members_as_percent_of_their_mean_size": 16.4}, "ωB97M-V against r²SCAN+rVV10": {"on_each_member's_sign": {"agree": 1, "disagree": 0, "too_close_to_tell": 1}, "on_each_pair's_order": {"agree": 1, "disagree": 0}, "mean_difference": -0.055, "mean_absolute_difference_as_percent_of_the_mean_size": 8.1, "mean_absolute_difference_in_changes_between_members_as_percent_of_their_mean_size": 0.8}, "RPBE against r²SCAN+rVV10": {"on_each_member's_sign": {"agree": 1, "disagree": 1}, "on_each_pair's_order": {"agree": 1, "disagree": 0}, "mean_difference": -0.425, "mean_absolute_difference_as_percent_of_the_mean_size": 62.5, "mean_absolute_difference_in_changes_between_members_as_percent_of_their_mean_size": 3.9}}}]}